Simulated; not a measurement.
{"formula": "TlScTe2", "space_group": "R-3m", "property": "dielectric response", "method": {"name": "r²SCAN perturbation theory for the field, and r²SCAN+rVV10 finite displacements for the vibrations, at 0 K", "program": "dft"}, "notes": ["The indices and the reflectance, at normal incidence, hold well below the gap and above the vibrations, and the polarisability is by Clausius and Mossotti's relation. A single permittivity is a mean over directions, and the single index and the reflectance follow from the mean electronic permittivity. The principal indices are listed lowest first, and the birefringence is their spread.", "Tensors have x along a and y in the plane of a and b, and a Born tensor is that of the atom at its site's listed position, with a row for each direction of the field.", "The listed frequencies are harmonic, at Γ and transverse, with each degenerate set given once. Stability away from Γ wasn't calculated.", "The remaining notes are on the crystal's structure and ground state.", "With spin–orbit coupling a gap in r²SCAN+rVV10 is usually too narrow, so it needn't be nearer the real one than the gap without."], "caution": "Some of these results are doubtful; see the notes after them.", "values": {"static_permittivity": 24.7, "electronic_permittivity": 11.0, "ionic_permittivity": 13.7, "refractive_index": 3.32, "principal_refractive_indices": [3.285, 3.285, 3.397], "birefringence": 0.113, "reflectance_below_the_gap": 0.289, "electronic_polarisability_Å3_per_formula_unit": 22.9, "static_permittivity_tensor": [[23.8, 0, 0], [0, 23.8, 0], [0, 0, 26.6]], "electronic_permittivity_tensor": [[10.8, 0, 0], [0, 10.8, 0], [0, 0, 11.5]], "born_charges_e": [{"site": "Tl", "mean": 2.36, "tensor": [[1.75, 0, 0], [0, 1.75, 0], [0, 0, 3.58]]}, {"site": "Sc", "mean": 3.82, "tensor": [[4.52, 0, 0], [0, 4.52, 0], [0, 0, 2.41]]}, {"site": "Te", "mean": -3.09, "tensor": [[-3.14, 0, 0], [0, -3.14, 0], [0, 0, -3.0]]}], "infrared_active_frequencies_cm-1": [46, 64, 166, 237], "permittivity_that_each_adds": [2.89, 4.58, 5.75, 0.44], "other_optical_frequencies_cm-1": [96, 124], "highest_polar_longitudinal_frequency_cm-1": 252}, "structure": {"cell": {"a": 4.226, "c": 24.138}, "sites": [["Tl", "3a", 0, 0, 0], ["Sc", "3b", 0, 0, 0.5], ["Te", "6c", 0, 0, 0.2349]], "relaxed_in": "r²SCAN+rVV10", "starting_structure": "a calculated one from the Materials Project"}, "ground_state": {"method": "r²SCAN+rVV10", "program": "dft", "energy_above_hull_meV_per_atom": 0, "magnetic_order": "none"}, "notes_on_the_results": {"notes": ["The least direct gap is only 0.61 eV in r²SCAN+rVV10, whose gaps are usually too narrow, so the electronic permittivity and the figures that grow with it may be too large. In our tests r²SCAN's ε∞ was 7% above measurement in GaAs, but 29% in Cu₂O, whose band edge has d states.", "Of the 13.7 that the ions add to the mean permittivity, 5.75 comes from the vibration at 166 cm⁻¹ (kinetic energy 85% Sc and 15% Te), 4.58 from that at 64 cm⁻¹ (59% Tl and 40% Te) and 2.89 from that at 46 cm⁻¹ (59% Tl and 34% Te). The polar vibrations' mean frequency, weighted by what each adds and taken over inverse squares, is 71 cm⁻¹.", "The lowest optical vibration's kinetic energy is 59% Tl and 34% Te, and the highest one's 89% Sc.", "Spin–orbit coupling closes the gap in r²SCAN+rVV10, so these values, which leave it out, may be far off.", "With so narrow a gap the electronic permittivity can be far off.", "The structure's symmetry forbids piezoelectricity.", "The remaining notes are on the crystal's structure and ground state.", "In r²SCAN+rVV10, a gap as narrow as this crystal's is often half the real one, or less."], "on_the_method": {"known_error": "In our tests against measurements, in r²SCAN, electronic permittivities over 5, in transition metals' compounds, were typically 16% too high (12 crystals), and static ones from 20 to 40 were 16% off (20, mostly measured at room temperature)."}}, "run_times": {"this_property": ["r²SCAN+rVV10 finite-difference Γ-point phonons with their ground state (4 atoms, 392 k-points): 27 s on 16 vCPUs (Intel Xeon).", "r²SCAN DFPT permittivity and Born charges with their ground state (4 atoms, 392 k-points, further k-points of its own for the field's response): 48 s on 16 vCPUs (Intel Xeon).", "Together these used 20 vCPU-minutes."]}}